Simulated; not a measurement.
{"formula": "BaMnO3", "space_group": "P6_3/mmc", "property": "surface energy and band edges", "of": {"face": "(1 1 -2 0)", "termination": "O, with BaMnO at 1.27 Å beneath it as cut"}, "method": {"name": "r²SCAN+U (U = 1.7 eV on Mn) on a slab, with HSE06 for the band edges that are marked so", "program": "dft", "known_error": "Magnets with a gap are untested, and on ten faces of other crystals ionisation energies were on average 0.8 eV too low in r²SCAN and 0.4 eV off in HSE06, and up to 1.7 and 1.1 too low. No slab in those tests had a U."}, "notes": ["The slab was started in the crystal's magnetic order, and no other was tried at the face.", "The band edges are the crystal's own, and leave out the face's states in the gap.", "The moments are sizes, for each element's outermost atoms, however deep those lie. Each is within a sphere whose radius is about 0.4 of its atom's shortest bond, so a change in that bond at the face changes the value by that alone.", "The cut breaks 33.4 Ba–O (2.86 to 3.04 Å) bonds per nm², for the two new faces together.", "With a U, the d or f electrons at a face may have several states, and no other was sought.", "The slab is bare and stoichiometric. A learned potential (PET-OMat) chose its cut and starting positions, from which r²SCAN+U relaxed it, with its middle held. A reconstruction may have been missed.", "The remaining notes are on the crystal's structure and ground state.", "In our tests on oxides, the gap in r²SCAN with a U missed measured ones by 0.5 eV on average, and was about as often too wide as too narrow.", "r²SCAN+U can choose the wrong magnetic order, or give one to a crystal that really has none."], "structure": {"cell": {"a": 5.715, "c": 4.842}, "sites": [["Ba", "2c", "1/3", "2/3", 0.25], ["Mn", "2a", 0, 0, 0], ["O", "6h", 0.8517, 0.7034, 0.25]], "relaxed_in": "r²SCAN+U (U = 1.7 eV on Mn)", "starting_structure": "a measured one from the Crystallography Open Database", "slab": {"atoms": 60, "thickness_A": 17.1, "surface_cell": {"a": 4.84, "b": 9.9, "gamma": 90.0}}}, "values": {"surface_energy_J_per_m2": 0.97, "ionisation_energy_eV": 6.24, "electron_affinity_eV": 3.5, "ionisation_energy_hse06_eV": 7.05, "electron_affinity_hse06_eV": 3.17, "gap_at_face_eV": 2.08, "filled_surface_states_above_valence_top_eV": 0.67, "tensile_surface_stress_averaged_over_directions_N_per_m": -0.5, "outer_atoms_move_out_from_slab_middle_A": {"O": -0.16}, "moment_within_spheres_of_topmost_atoms_μB": {"Mn": 2.47}, "their_moment_within_spheres_in_the_crystal_μB": {"Mn": 2.54}}, "ground_state": {"method": "r²SCAN+U", "program": "dft", "energy_above_hull_meV_per_atom": 0, "magnetic_order": "antiferromagnetic"}, "run_times": {"this_property": ["The learned potential PET-OMat, first guess at the structure, which DFT may not use (20 atoms): 11 s on 4 vCPUs (Intel Xeon).", "The learned potential PET-OMat, screening and relaxations of candidate slabs, 4 runs: from 2.5 min (at most 96 atoms, 1 face) to 12 min (at most 200 atoms, 5 faces) on 16 vCPUs (AMD EPYC), summing to 22 min.", "r²SCAN+U relaxation in a fixed cell, 6 runs (spin-polarised, cell with vacuum): from 32 s (40 atoms, 8 k-points, 4 steps) to 4.1 min (100 atoms, 8 k-points, 5 steps) on 16 vCPUs (AMD EPYC), summing to 9.7 min.", "r²SCAN+U single point, 9 runs (spin-polarised, cell with vacuum): from 21 s (40 atoms, 9 k-points) to 3.5 min (100 atoms, 10 k-points) on 16 vCPUs (AMD EPYC), summing to 10 min.", "r²SCAN+U single point, 3 runs (20 atoms, spin-polarised): from 26 s (75 k-points) to 32 s (70 k-points) on 4 vCPUs (AMD EPYC), summing to 87 s.", "r²SCAN+U single point with band energies, 3 runs (spin-polarised, cell with vacuum): from 1.9 min (60 atoms, 15 k-points, bands at 18 k-points) to 8.0 min (100 atoms, 10 k-points, bands at 18 k-points) on 16 vCPUs (AMD EPYC), summing to 13 min.", "r²SCAN+U single point with band energies (20 atoms, 32 k-points, bands at 1 k-point, spin-polarised): 27 s on 4 vCPUs (AMD EPYC).", "HSE06 single point (20 atoms, 32 k-points, spin-polarised): 21 s on 16 vCPUs (AMD EPYC).", "HSE06 single point, 3 runs (spin-polarised, cell with vacuum): from 32 min (40 atoms, 6 k-points) to 51 min (60 atoms, 3 k-points) on 16 vCPUs (AMD EPYC), summing to 2.1 h.", "Together these used 48 vCPU-hours.", "These runs were for 3 cuts of its faces together."]}}